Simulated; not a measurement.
{"formula": "ZrCoP", "space_group": "Pnma", "property": "surface energy and work function", "of": {"face": "(2 1 0)", "termination": "P, with Zr at 0.21 Å beneath it as cut"}, "method": {"name": "r²SCAN on a slab", "program": "dft", "known_error": "In our r²SCAN tests, work functions were 0.2 eV too low on average and up to 0.7 (37 faces of 16 crystals), and five elements' mean surface energies within 21% of measurement; compounds' are untested."}, "notes": ["The slab has no spin, so any moment that Co would take up at the face is left out.", "The surface stress is rough: in our test on one face of a metal, it went from 0.8 to 1.9 N/m with the mesh and the thickness.", "The slab is bare and stoichiometric. A learned potential (PET-OMat) chose its cut and starting positions, from which r²SCAN relaxed it. A reconstruction may have been missed, and no other thickness was tried."], "values": {"surface_energy_J_per_m2": 1.94, "work_function_eV": 3.93, "tensile_surface_stress_averaged_over_directions_N_per_m": 2.3, "outer_atoms_move_out_from_slab_middle_A": {"P": -0.01}}, "structure": {"cell": {"a": 6.317, "b": 3.685, "c": 7.109}, "sites": [["Zr", "4c", 0.0174, 0.25, 0.1843], ["Co", "4c", 0.137, 0.25, 0.5605], ["P", "4c", 0.276, 0.25, 0.8889]], "relaxed_in": "r²SCAN", "starting_structure": "a calculated one from the Materials Project", "slab": {"atoms": 60, "thickness_A": 12.0, "surface_cell": {"a": 7.11, "b": 9.71, "gamma": 90.0}}}, "ground_state": {"method": "r²SCAN", "program": "dft", "energy_above_hull_meV_per_atom": 0, "magnetic_order": "none"}, "notes_on_the_results": {"notes": ["The cut breaks 17.4 Zr–Co (2.76 to 2.99 Å), 11.6 Co–P (2.28 to 2.31 Å), 11.6 Zr–P (2.66 to 2.69 Å), 8.7 Zr–Zr (3.21 to 3.29 Å) and 2.9 Co–Co (2.67 Å) bonds per nm², for the two new faces together."]}, "run_times": {"this_property": ["The learned potential PET-OMat, first guess at the structure, which DFT may not use (12 atoms): 10 s on 4 vCPUs (AMD EPYC).", "The learned potential PET-OMat, screening and relaxations of candidate slabs, 3 runs (at most 112 atoms): from 34 s (1 face) to 3.2 min (13 faces) on 16 vCPUs, summing to 4.6 min.", "r²SCAN relaxation in a fixed cell, 4 runs (cell with vacuum): from 20 s (24 atoms, 60 k-points, 6 steps) to 2.0 min (60 atoms, 24 k-points, 5 steps) on 16 vCPUs (AMD EPYC), summing to 4.0 min.", "r²SCAN single point, 7 runs: from 18 s (12 atoms, 1,320 k-points) to 83 s (60 atoms, 48 k-points, cell with vacuum) on 16 vCPUs (AMD EPYC), summing to 4.6 min.", "Together these used 3.5 vCPU-hours.", "These runs were for 4 cuts of its faces together."]}}